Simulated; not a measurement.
{"formula": "Sr3Co2O6", "space_group": "C2", "property": "magnetic ground state among collinear orders", "method": {"name": "r²SCAN+U (U = 2.3 eV on Co)", "program": "dft", "known_error": "On oxides and halides with a U in our tests, it told rightly whether a magnet has a net moment or is an antiferromagnet in 158 of 184, missed measured ordered moments by 0.3 μB on average, and gave an order to 10 of 11 that really have none. Its competing phases and elements may have used any of our builds. Put on one zero, their energies agreed within 0.13 meV per atom in nine of ten, but about one magnetic run in fifty ended in another state."}, "notes": ["The moments are spins alone, and a site's is that within a sphere whose radius is about 0.4 of its atom's shortest bond.", "A label such as Co3 counts that element's sites, in the structure's order.", "The crystal's structure is within 0.1 Å of space group Immm.", "With a U, an order of the d orbitals can distort a crystal far more than it really does."], "caution": "Some of these results are doubtful; see the notes after them.", "structure": {"cell": {"a": 23.126, "b": 3.866, "c": 11.323, "beta": 119.22}, "sites": [["Sr", "2a", 0, 0, 0], ["Sr", "4c", 0.0007, 0.9996, 0.6847], ["Sr", "4c", 0.18, 0.0033, 0.8477], ["Sr", "4c", 0.18, 0.9959, 0.5122], ["Sr", "4c", 0.189, 0.9993, 0.1897], ["Co", "4c", 0.0964, 0.4959, 0.2619], ["Co", "4c", 0.0969, 0.5033, 0.9324], ["Co", "4c", 0.0977, 0.5006, 0.5973], ["O", "4c", 0.0004, 0.4997, 0.8565], ["O", "4c", 0.0828, 0.5009, 0.4272], ["O", "4c", 0.0849, 0.9996, 0.5859], ["O", "4c", 0.0858, 0.4969, 0.7427], ["O", "4c", 0.0964, 0.0014, 0.2467], ["O", "4c", 0.0969, 0.998, 0.9475], ["O", "4c", 0.1923, 0.4994, 0.032], ["O", "4c", 0.192, 0.4996, 0.3542], ["O", "4c", 0.1941, 0.4998, 0.6927]], "relaxed_in": "r²SCAN+U (U = 2.3 eV on Co)", "starting_structure": "a calculated one from the Materials Project"}, "values": {"magnetic_order": "antiferromagnetic", "kind_of_order_is_decided_in_this_method": false, "net_moment_μB_per_formula_unit": 0.0, "site_moments_μB": {"Co3": [2.45, -2.45], "Co2": [2.1, -2.1], "Co1": [2.09, -2.09], "O9": [0.2, -0.2], "O6": [0.03, -0.03], "O5": [0.03, -0.03], "O4": [0.14, -0.14], "O2": [0.15, -0.15]}, "list_of_orders": [{"order": "the ground state's order (spins opposed in all of the Co–Co pairs at 3.73 Å, half at 3.80 Å, none at 3.86 Å, all of the other Co–Co pairs at 3.91 Å, none of the bridged Co–Co pairs at 3.91 Å, half of the Co–Co pairs at 6.74 Å and all at 6.76 Å)", "energy_meV_per_magnetic_atom": -11.8}, {"order": "spins opposed in all of the Co–Co pairs at 3.73 Å, half at 3.80 Å, none at 3.86 Å, none of the other Co–Co pairs at 3.91 Å, none of the bridged Co–Co pairs at 3.91 Å, half of the Co–Co pairs at 6.74 Å and all at 6.76 Å", "energy_meV_per_magnetic_atom": -10.7}, {"order": "spins opposed in none of the Co–Co pairs at 3.73 Å, all at 3.80 Å, none at 3.86 Å, none of the other Co–Co pairs at 3.91 Å, none of the bridged Co–Co pairs at 3.91 Å, none of the Co–Co pairs at 6.74 Å and all at 6.76 Å", "energy_meV_per_magnetic_atom": -8.0}, {"order": "parallel spins", "energy_meV_per_magnetic_atom": 0}, {"order": "spins opposed in all of the Co–Co pairs at 3.73 Å, all at 3.80 Å, all at 3.86 Å, all of the other Co–Co pairs at 3.91 Å, all of the bridged Co–Co pairs at 3.91 Å, half of the Co–Co pairs at 6.74 Å and half at 6.76 Å", "energy_meV_per_magnetic_atom": 137}]}, "measured": ["Measured on Sr3Co2O6 (R-3c): saturation moment per atom 0.4091 μB (powder, in a saturating field, SQUID magnetometry)."], "ground_state": {"method": "r²SCAN+U", "program": "dft", "energy_above_hull_meV_per_atom": 38}, "notes_on_the_results": {"notes": ["By their coarse meshes of k-points, the list's energies can be several meV off.", "The crystal's relaxation began in space group Immm with 33 atoms in the primitive cell, and didn't keep that symmetry.", "The crystal lies 38 meV per atom above another structure of this formula, one from the Materials Project in space group R-3c.", "The magnetic order is undecided, since the lowest states are too close to rank with confidence. One of them has a net moment of 2.2 μB per formula unit, and the values are for another. Spins are opposed in all of the Co1–Co2 pairs at 3.74 Å and in all of the Co1–Co3 pairs at 3.78 Å. The spins form (001) layers 1.3 to 1.9 Å apart, three up and three down. The pairs that O bridges at over 140° are Co–O–Co at 3.78 Å (163°), all opposed; and Co–O–Co at 3.80 to 3.90 Å (165 to 170°), all parallel.", "This is the lowest state found from 28 collinear starts. The list's distances and energies, per Co, are from rougher runs with fewer k-points, on the structure relaxed from parallel spins. With the two compared states relaxed and with the full k-points, this state lies 12.3 meV per Co below parallel spins. The list leaves out further states, from −7.7 up.", "The electrons with a U may settle in several states, and this is the lowest that a search found in this cell. The orbitals with a U have less symmetry than the starting structure, and the atoms were free to follow.", "The crystal comes out as a metal with its U, which suits insulators: a U favours moments, and an order of charges or orbitals that would open a gap can be missed."]}}